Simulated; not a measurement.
{"formula": "Na5GaSn2", "space_group": "P2_1/m", "property": "Mössbauer parameters", "of": {"nucleus": "119Sn"}, "method": {"name": "r²SCAN", "program": "dft", "known_error": "In our tests its isomer shifts missed 27 measured ones by 0.12 mm/s on average, and its splittings were typically a quarter off, and too large for tin(II)."}, "notes": ["The parameters are for atoms at rest. Velocities are for the γ ray of 23.87 keV. The splitting has the sign of eQVzz, for the excited level's tabulated quadrupole moment Q of −132 mb (Stone, IAEA, INDC(NDS)-0833, 2021). A site's number counts its element's sites in the structure's order.", "The isomer shift is against CaSnO₃ or SnO₂, from the density at the nucleus by a straight line that is fitted to the measured shifts of 27 sites. How well it ranks similar crystals hasn't been tested.", "Spin–orbit coupling is left out, which can move the gradients at and beside Sn. In our tests it moved some heavy elements' by next to nothing, and Bi's in Bi₂Se₃ by over half.", "Where the asymmetry is near 1, the signs and Vzz's axis say little."], "caution": "The crystal's structure or ground state is in some doubt; see the notes after the results.", "values": {"sites": {"Sn1": {"isomer_shift_mm_per_s": 2.05, "quadrupole_splitting_mm_per_s": 0.32, "Vzz_1e21_V_per_m2": -3.41, "asymmetry": 0.9, "Vzz_axis": "along b"}, "Sn2": {"isomer_shift_mm_per_s": 2.04, "quadrupole_splitting_mm_per_s": 0.42, "Vzz_1e21_V_per_m2": 4.36, "asymmetry": 0.99}}, "mean_isomer_shift_mm_per_s": 2.04}, "structure": {"cell": {"a": 5.806, "b": 9.632, "c": 8.757, "beta": 97.34}, "sites": [["Na", "2e", 0.0716, 0.25, 0.4775], ["Na", "4f", 0.1801, 0.5765, 0.8912], ["Na", "4f", 0.4133, 0.5766, 0.3077], ["Ga", "2e", 0.3109, 0.25, 0.0955], ["Sn", "2e", 0.0752, 0.25, 0.8333], ["Sn", "2e", 0.549, 0.25, 0.3575]], "relaxed_in": "r²SCAN", "starting_structure": "a guess, made by putting other elements into another crystal's structure, and relaxing or resizing it with learned potentials"}, "ground_state": {"method": "r²SCAN", "program": "dft", "energy_above_hull_meV_per_atom": 18, "magnetic_order": "none"}, "notes_on_the_results": {"notes": ["At Sn2 the asymmetry is so near 1 that the quadrupole splitting and Vzz have no sign.", "By Löwdin's projections, Sn1's valence shell holds 1.54 s and 3.60 p electrons, of which the p orbital along the axis of Vzz holds 1.28 electrons, and the two across it 1.16 each on average; Sn2's valence shell holds 1.53 s and 3.64 p electrons, of which the p orbital along the axis of Vzz holds 1.06 electrons, and the two across it 1.29 each on average. These counts move charge from anions to cations, so they compare only between sites with like neighbours, and to about 0.03 electron. In our tests such counts followed large changes of a gradient, but not always those of about 10%. In a few test crystals an s electron was worth about +3.6 mm/s of shift, and a p electron −0.4.", "The remaining notes are on the crystal's structure and ground state.", "In r²SCAN, a gap as narrow as this crystal's is often half the real one, or less."]}, "run_times": {"this_property": ["r²SCAN single point with electric field gradients (16 atoms, 84 k-points): 11 s on 16 vCPUs (Intel Xeon).", "r²SCAN single point (16 atoms, 84 k-points): 18 s on 16 vCPUs (Intel Xeon).", "Together these used 7.7 vCPU-minutes."]}}